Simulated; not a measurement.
{"film": "amorphous InGaZnO₄ of low density (5.24 g/cm³)", "defect": "an oxygen vacancy", "method": "Plane-wave PAW DFT in VASP 6.6.1, with the potentials In_d, Ga_d_GW, Zn, O and H, at 450 eV, in a periodic amorphous cell of about 72 metal atoms, made self-consistent at the one k-point (¼, ¼, ¼). Each run begins with a rough one in PBEsol, which in a charged cell gives a BRMIX warning, as it starts from neutral atoms. Every run is a single point at a structure that r²SCAN relaxed in our DFT code, in a cell that a learned potential had quenched. A defect's structure is a minimum from a search about one site. It needn't be the lowest there, nor its charge the stable one. The cell has one defect for about 100 O, and a uniform background cancels any charge. Its O are matched to the perfect film's by the least movement, which also names any vacant site, and a distance from the defect is from the nearest of that site and its H. r²SCAN and LAK are meta-GGAs, and HSE06 is a screened hybrid. A shift is a core electron's binding energy, as XPS sees it, less its element's mean in the perfect cell. An initial-state shift has no hole, and is that of the depth of r²SCAN's 1s level, for the metals too. A shift with the hole comes from the cost in total energy of taking an electron from one atom's O 1s, In 3d, Ga 2p or Zn 2p shell and out of the cell, while the valence electrons relax, without spin, and the atoms and the other core electrons are held. That cost less the 1s level's depth is set against its mean over eight O, or two atoms of that metal, drawn at random from the perfect cell, and the difference is added to the initial-state shift. A defect's cell is aligned with the perfect one on the levels of the half of the atoms that lie furthest from the defect. The atoms described are any hydroxyl's O, the nearest metal to any H on metal and, where electrons are trapped, the nearby metal or pair of metals whose spheres gain most s electrons in r²SCAN. Beside an H, those must also match the metals that hold the electrons in our DFT code. If that leaves no O or no metal, the most changed one is added, which is that within 4 Å whose 1s level the defect moves most, up or down. In, Ga and Zn count as bonded to O within 2.65, 2.35 and 2.5 Å, and to H within 2.45, 2.2 and 2.25, and H to O within 1.3.", "film's_making": "The film is modelled by 8 cubic, periodic and stoichiometric cells of 168 atoms, with no surface and no hydrogen of their own. A learned potential cooled each from a melt, at 10 K/ps from 1,900 to 700 K, in a swollen box that it then released, which left it less dense, with wider voids. r²SCAN relaxed the cells to zero pressure, though a cube keeps a shear stress of about 1 GPa, and aged them: it put a vacancy (neutral, and +2) or a proton at each O, or a hydride beside each metal atom, relaxed, undid that and relaxed again, and kept any form that was over 0.04 eV lower with no O–O or metal–metal bond. A wider search can still find lower ones. A sputtered or ALD film isn't made so, and its structure may differ.", "known_errors": "An initial-state shift can have the wrong sign beside a defect: in our first 450 or so defects, r²SCAN's hole added 0.4 to 1.0 eV at a hydroxyl, and took 0.3 to 1.0 eV from a metal with trapped electrons, 0.2 ± 0.1 from a hydride's metal and 0.1 ± 0.2 from an O beside a vacancy. Beside a charged defect that was alone, with no free carriers, the shifts would be roughly 0.2 eV higher for each positive charge and lower for each negative one, which can be 100% of them, and that isn't added. The few drawn atoms leave the zero of the shifts with a hole unsure by about 0.04 eV, or 8% of a shift of 0.5 eV. In five defects' cells, a cutoff of 600 eV or four k-points moved r²SCAN's shifts by at most 0.01 eV, or 2% of their mean size. Between gases, such shifts were within about 5% of those of PySCF with all electrons, though each metal had only two or three gases. No larger cell was tried, and no second code has repeated a film.", "lab_check": "Against hydroxyls' measured O 1s shifts in eight crystalline hydroxides and oxyhydroxides, r²SCAN's were 14% (0.16 eV) off on average, mostly too small, which passes our bar of 25%. LAK's and HSE06's were 12% off. In amorphous InGaZnO₄, ZnGa₂O₄ and ZnAl₂O₄, seven separations of O 1s from a metal's line, less the same in that metal's own oxide, were 92% (0.23 eV) off in r²SCAN, which misses that bar, though the sources themselves scatter by 0.1 to 0.3 eV. The shifts of metal–metal bonds in GaSe and InSe had the right sign and were 33% too small, but are too few for a test. No shift at a vacancy or a hydride was checked.", "series": "XPS shifts: oxygen vacancies in amorphous InGaZnO₄ of low density (5.24 g/cm³)", "cell": {"name": "cell 7, site 102", "atoms_with_no_defect": "In24 Ga24 Zn24 O96", "side_Å": 13.43, "film's_density_g/cm³": 5.24}, "charge": "+2", "metals_about_the_vacant_site_in_the_perfect_film": "In2GaZn", "atoms_within_4_Å_of_the_defect_or_described_below,_by_their_numbers_in_this_cell,_xyz_in_Å": "the vacant site: 0.00 0.00 0.00; Zn 49: -0.03 -1.93 -0.26; Ga 29: -0.38 0.40 1.88; O 106: 1.21 1.03 1.15; O 107: -0.83 -1.33 1.41; O 138: 1.36 -1.11 -1.50; In 19: 1.97 0.95 -0.76; O 83: -1.96 -1.64 -0.96; O 158: -1.77 1.61 1.59; O 78: -1.46 1.95 -1.73; In 1: -2.30 0.09 -2.08; O 99: 1.49 1.21 -2.82; O 80: 1.50 -3.23 0.03; In 12: -2.87 -1.92 1.04; Ga 26: 2.76 -2.24 -0.90; O 164: 0.14 0.49 3.65; O 89: 3.70 -0.92 0.00; O 104: 1.53 3.26 -1.29; Zn 64: 0.05 2.64 -2.79; In 13: 1.12 -0.70 -3.63; O 109: -1.17 -0.63 -3.66", "about_this_form": ["A wider search in r²SCAN has since found a lower form at this site and charge.", "The film doesn't go back once this defect is undone, so its changes include a lasting rearrangement."], "atoms": [{"line": "O 1s of atom 83", "is": "the most changed O within 4 Å", "neighbours_(and_how_many_O_each_metal_has)": "Zn at 2.07 Å (4 O), Zn at 2.07 Å (4 O), In at 2.09 Å (4 O), In at 2.21 Å (5 O)", "from_the_defect_Å": 2.73, "in_the_perfect_film": "In at 1.97 Å (4 O), Zn at 2.01 Å (4 O), In at 2.07 Å (5 O)", "moved_from_there_Å": 1.17, "initial-state_shift_in_r²SCAN_eV": 0.28, "of_which_the_change_from_the_perfect_film_eV": 0.91, "shift_with_the_hole_eV": {"r²SCAN": -0.13, "LAK": -0.15, "HSE06": -0.14}}, {"line": "Ga 2p of atom 29", "is": "the most changed metal within 4 Å", "neighbours": "O at 1.84, 1.85, 1.86 and 1.86 Å; nearest metal In at 3.04 Å", "from_the_defect_Å": 1.95, "in_the_perfect_film": "O at 1.82, 1.84, 1.87 and 1.89 Å; nearest metal Zn at 3.11 Å", "moved_from_there_Å": 0.85, "initial-state_shift_in_r²SCAN_eV": -0.56, "of_which_the_change_from_the_perfect_film_eV": -0.64, "shift_with_the_hole_eV": {"r²SCAN": -0.56, "LAK": -0.57, "HSE06": -0.59}}], "other_atoms_within_4_Å": {"columns": "the atom (and its neighbours), its distance from the defect in Å, its initial-state shift in r²SCAN, and the change in that from the perfect film, in eV", "rows": ["Zn 49 (4 O) 1.95 0.64 -0.01", "O 106 (In2Ga, was InGa2) 1.96 -0.18 -0.43", "O 107 (InGaZn) 2.11 -0.15 0.02", "O 138 (In2GaZn) 2.31 0.59 0.32", "In 19 (5 O, was 6 O) 2.31 0.43 0.01", "O 158 (InGaZn) 2.87 -0.20 -0.20", "O 78 (InGaZn) 2.99 0.48 0.22", "In 1 (4 O) 3.10 0.67 0.33", "O 99 (In2Zn2) 3.41 0.02 0.12", "O 80 (Ga2Zn) 3.56 0.15 -0.03", "In 12 (5 O) 3.60 -0.11 0.49", "Ga 26 (4 O) 3.67 0.37 0.37", "O 164 (InGaZn) 3.69 -0.43 -0.56", "O 89 (GaZn2) 3.82 0.35 0.36", "O 104 (In2GaZn) 3.82 0.35 0.46", "Zn 64 (5 O) 3.84 -0.17 0.16", "In 13 (6 O) 3.86 0.06 0.12", "O 109 (In3Zn) 3.90 0.15 -0.07"]}, "initial-state_shifts_in_r²SCAN_of_the_cell's_95_O": {"mean_change_from_the_perfect_film_of_the_12_within_4_Å_eV": 0.09, "greatest_eV": {"here": 0.97, "at_the_same_sites_in_the_perfect_film": 0.86}, "number_over_+0.8_eV": {"here": 1, "at_the_same_sites_in_the_perfect_film": 1}}, "rough_addition_to_the_shifts_beside_the_defect_if_it_were_alone,_with_no_background_or_free_carriers,_as_a_point_charge_in_the_film's_calculated_static_permittivity_eV": 0.49, "mean_seconds_for_one_hole_on_16_vCPUs,_with_the_last_two_starting_from_r²SCAN's_orbitals": {"the start in PBEsol": 328, "r²SCAN": 544, "LAK": 604, "HSE06": 3290}, "run_times": ["r²SCAN ground state, with core levels and field gradients, in VASP, 2 runs (167 to 168 atoms): 525 to 767 s each on 16 vCPUs (AMD EPYC).", "single points with a core hole in r²SCAN, then LAK, then HSE06, in VASP, 2 runs (167 atoms): 4,356 to 5,179 s each on 16 vCPUs (AMD EPYC).", "LAK ground state, with core levels and field gradients, in VASP (167 atoms): 674 s on 16 vCPUs (AMD EPYC).", "HSE06 ground state, with core levels and field gradients, in VASP (167 atoms): 4,409 s on 16 vCPUs (AMD EPYC)."]}